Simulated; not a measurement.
{"material": "amorphous SiO₂/largely crystalline HfO₂ with an oxide layer of 75% Sn and 25% Mo", "family": "dipole layers between amorphous silica and largely crystalline hafnia", "design": {"dopant": "Sn", "codopant": "Mo", "share": 25}, "added_cations_1e14_per_cm2": {"Mo": 1.81, "Sn": 5.44}, "method": "Learned potentials made this structure. NEP89 quenched the two films, and PET-MAD relaxed them, and then, with every mass set to 25 u, melted the middle of the stack at 5000 K, held it at 3200 K for 4.5 ps, cooled it to 1400 K in 9 ps and then to 100 K, and relaxed it. r²SCAN at 500 eV (PAW, Γ point, dipole correction) then relaxed it for up to 12 steps, towards 0.12 eV/Å. Atoms tagged 0 stayed where the potentials put them, and those tagged 2 moved as one body. The undoped stacks' and crystalline oxides' values were calculated beforehand in the DFT code, with the same PAW files. A threshold shift is the vacuum step of a blank, which is the same stack with a layer of HfO₂, less this stack's.", "check_against_measurements": "This method missed its check: for six elements, differences between mean shifts were 0.32 V off, where 0.25 was allowed and predicting no change gives 0.44. That supports a large change's direction, and not its size. The other quantities are unchecked. No measured shift was compared for Mo. No measured shift was compared for Sn.", "limits": "There is no silicon channel, gate metal or fixed charge, and the layer was put at the interface by hand. The potentials have no explicit long-range electrostatics. PET-MAD's energies favour large dipoles more than r²SCAN's do, so it probably exaggerates differences between layers. The slab's free faces can set its gap. The melt's height is fixed by an assumed volume for each oxide, which the added thickness mostly repeats.", "note": "This is one small glass. Its step scatters from glass to glass by 0.6 to 1.2 V, depending on the layer, so only the mean of many is a prediction. A state's shares are as the DFT code divides it among the atoms, and another division would give other shares.", "zero_of_the_shifts": "The blank only adds HfO₂ to HfO₂, which should shift nothing, yet its vacuum step lies 0.26 ± 0.05 V from that of the stack with no layer, for an unknown cause. So the zero of these shifts is unsure by about that much, and those from the blank were mostly more negative than the measured ones. This layer's mean shift is negative from the blank and positive from the stack with no layer, so the calculation doesn't show which way it moves a threshold.", "threshold_shift_of_all_cells_V": {"mean": -0.128, "standard_error": 0.074, "cells": 120, "mean_from_the_stack_with_no_layer": 0.146}, "r2SCAN": {"vacuum_step_hafnia_less_silica_eV": -1.667, "slab_gap_eV": 1.77, "highest_filled_state_shares": {"O": 0.95, "Si": 0.0, "Hf": 0.03, "Sn": 0.01, "Mo": 0.0}, "lowest_empty_state_shares": {"O": 0.4, "Si": 0.01, "Hf": 0.01, "Sn": 0.02, "Mo": 0.55}, "threshold_shift_V": 0.701, "largest_force_left_eV_per_angstrom": 0.047, "dopants": {"Mo": {"effective_coordination_number": 4.28, "oxygen_bond_angstrom": 1.797, "share_of_its_oxygens_on_Si": 0.22, "share_of_its_oxygens_on_Hf": 0.44}, "Sn": {"effective_coordination_number": 5.11, "oxygen_bond_angstrom": 2.03, "share_of_its_oxygens_on_Si": 0.37, "share_of_its_oxygens_on_Hf": 0.56}}, "Si_O_Si_bridges": 41, "oxygens_on_one_Si": 14, "O_O_bonds": 0}, "HSE06_on_that_structure": {"vacuum_step_hafnia_less_silica_eV": -1.754, "slab_gap_eV": 2.769}, "structure_from_the_learned_potentials": {"cell_angstrom": [10.5, 10.5, 30.0], "elements": "O Si Si Si O O O Si O O O O O O O Si O O Si Si O O Si O O Si O O Si O Si O Si O Si O O O Si O O O O O Si Si O O O Si O O O O Si O O Si O O O O O Si O Si O Si Si Si O O O O Hf O O O Hf Hf O Hf O Hf Hf O O Hf O O O O Hf O O O O Hf Hf O O O Hf O O Hf O O O O Hf O Hf Hf O O Hf Hf Hf O O O O O O O O O Hf O O Hf Hf Hf Hf O O O O Hf O O O O O O Sn O Mo O O Sn O O O Mo O Sn Sn O O O O Sn O O O Sn O O", "tags": "00010101100101010011101101110001011110000001000010010101011110101100010112121211111222221212111212222222112122211212121121221211112122121122211111111111111111111111111111", "positions_angstrom": [[7.743, 0.365, 5.792], [9.655, 6.299, 8.411], [7.18, 1.645, 6.667], [6.638, 7.174, 13.246], [1.966, 5.513, 5.994], [2.581, 3.988, 9.867], [10.245, 7.582, 7.626], [3.074, 9.607, 10.396], [10.442, 9.971, 10.6], [6.762, 8.245, 5.598], [7.498, 1.3, 8.245], [9.197, 1.638, 10.411], [8.402, 5.485, 7.761], [4.891, 2.486, 14.071], [0.429, 5.288, 8.333], [0.538, 9.125, 11.85], [3.124, 0.401, 7.019], [3.268, 7.054, 7.757], [9.194, 6.634, 11.606], [3.012, 4.414, 11.363], [5.007, 6.185, 9.888], [9.973, 4.476, 6.041], [4.37, 7.0, 11.129], [7.509, 0.766, 14.891], [5.882, 6.712, 7.585], [9.281, 4.208, 13.704], [5.251, 7.23, 12.436], [7.351, 10.177, 10.333], [1.796, 0.036, 7.889], [5.55, 1.588, 6.468], [4.544, 6.226, 8.343], [7.825, 7.308, 12.138], [3.195, 3.532, 8.435], [9.261, 6.535, 9.981], [1.184, 2.573, 12.769], [3.627, 0.524, 20.578], [10.162, 2.879, 13.254], [1.057, 1.199, 8.783], [6.973, 10.341, 8.794], [4.412, 6.795, 5.459], [4.245, 4.676, 7.961], [9.366, 8.758, 5.607], [4.045, 2.17, 8.544], [3.128, 6.031, 11.561], [7.913, 9.271, 6.187], [8.308, 4.665, 6.363], [7.144, 5.593, 5.56], [2.264, 9.379, 8.934], [4.586, 0.135, 15.886], [2.872, 6.86, 6.179], [5.365, 10.351, 8.436], [4.165, 8.435, 10.437], [7.734, 9.245, 7.836], [2.114, 9.142, 11.646], [6.051, 6.814, 5.974], [1.106, 1.713, 11.394], [7.751, 3.126, 6.337], [7.938, 0.936, 11.208], [8.432, 0.212, 12.611], [0.239, 9.94, 13.285], [8.201, 1.094, 17.413], [1.903, 3.441, 7.423], [9.288, 5.206, 12.407], [0.908, 4.65, 6.9], [10.404, 7.658, 12.015], [2.326, 2.873, 17.525], [0.64, 10.018, 6.918], [0.274, 8.526, 6.426], [4.538, 0.976, 7.586], [0.217, 1.052, 10.215], [1.712, 7.989, 5.789], [6.73, 1.956, 11.474], [3.712, 7.594, 20.738], [2.224, 5.773, 22.72], [10.018, 2.179, 20.407], [10.197, 2.278, 22.514], [0.439, 3.981, 20.806], [2.225, 9.274, 22.723], [4.722, 2.211, 20.342], [10.135, 5.843, 20.393], [8.715, 6.741, 17.436], [7.594, 7.349, 18.935], [0.166, 1.424, 18.638], [3.691, 9.272, 24.12], [6.355, 0.529, 23.019], [7.47, 2.281, 22.721], [4.942, 5.779, 22.536], [6.355, 7.527, 23.019], [8.213, 2.616, 19.785], [4.986, 0.526, 24.493], [6.233, 7.455, 20.863], [7.801, 4.029, 24.537], [10.074, 9.266, 20.336], [5.782, 4.037, 20.721], [8.794, 3.873, 17.399], [7.468, 9.279, 22.724], [9.937, 1.34, 15.447], [3.69, 2.272, 24.121], [8.947, 2.278, 24.101], [10.24, 7.528, 24.468], [7.799, 0.53, 24.536], [10.196, 5.777, 22.514], [3.69, 5.773, 24.118], [4.942, 9.278, 22.537], [3.214, 5.438, 19.573], [7.127, 4.006, 18.694], [2.542, 7.522, 24.537], [1.192, 6.44, 15.878], [2.543, 4.023, 24.536], [4.986, 7.524, 24.494], [1.111, 0.523, 23.002], [9.853, 4.839, 15.043], [2.182, 0.4, 19.124], [1.111, 4.022, 22.999], [4.914, 10.464, 12.877], [2.542, 0.522, 24.541], [9.986, 0.035, 17.366], [8.947, 5.776, 24.101], [5.638, 4.254, 14.794], [8.789, 9.48, 18.588], [10.241, 4.024, 24.469], [3.141, 8.159, 14.79], [10.238, 0.527, 24.469], [4.986, 4.026, 24.495], [0.963, 7.572, 20.826], [4.943, 2.279, 22.538], [5.941, 2.144, 18.801], [2.074, 1.226, 16.997], [4.797, 9.261, 20.369], [8.935, 7.626, 20.434], [2.225, 2.271, 22.723], [2.388, 7.24, 19.205], [1.11, 7.524, 22.999], [8.946, 9.277, 24.101], [7.387, 0.55, 19.27], [7.47, 5.778, 22.722], [2.051, 1.73, 13.854], [8.376, 5.3, 19.695], [7.801, 7.527, 24.535], [6.355, 4.028, 23.019], [10.196, 9.277, 22.514], [4.042, 5.449, 15.003], [3.285, 9.216, 18.932], [2.944, 2.455, 19.036], [9.348, 9.35, 15.503], [6.745, 8.417, 14.302], [4.807, 1.681, 11.933], [4.379, 3.597, 11.69], [2.936, 6.743, 15.702], [6.412, 3.636, 16.522], [3.526, 3.2, 16.455], [3.414, 1.599, 15.277], [3.647, 0.598, 10.642], [6.076, 0.614, 20.891], [0.615, 6.187, 18.665], [9.323, 0.094, 14.278], [1.865, 3.995, 12.432], [4.925, 5.914, 20.426], [8.089, 2.555, 16.01], [0.957, 0.476, 20.841], [8.854, 0.372, 20.692], [1.1, 3.859, 17.383], [6.316, 9.252, 19.0], [10.205, 5.367, 16.954], [0.78, 9.394, 18.586], [6.108, 5.862, 18.688], [7.85, 3.463, 14.192], [5.875, 10.142, 14.505], [3.41, 7.092, 17.371], [6.665, 5.771, 14.035]]}, "structure_after_r2SCAN": {"cell_angstrom": [10.5, 10.5, 30.0], "elements": "O Si Si Si O O O Si O O O O O O O Si O O Si Si O O Si O O Si O O Si O Si O Si O Si O O O Si O O O O O Si Si O O O Si O O O O Si O O Si O O O O O Si O Si O Si Si Si O O O O Hf O O O Hf Hf O Hf O Hf Hf O O Hf O O O O Hf O O O O Hf Hf O O O Hf O O Hf O O O O Hf O Hf Hf O O Hf Hf Hf O O O O O O O O O Hf O O Hf Hf Hf Hf O O O O Hf O O O O O O Sn O Mo O O Sn O O O Mo O Sn Sn O O O O Sn O O O Sn O O", "tags": "00010101100101010011101101110001011110000001000010010101011110101100010112121211111222221212111212222222112122211212121121221211112122121122211111111111111111111111111111", "positions_angstrom": [[7.743, 0.365, 5.792], [9.655, 6.299, 8.411], [7.18, 1.645, 6.667], [6.612, 7.031, 13.291], [1.966, 5.513, 5.994], [2.568, 3.997, 9.854], [10.245, 7.582, 7.626], [3.1, 9.589, 10.376], [10.44, 9.93, 10.537], [6.762, 8.245, 5.598], [7.498, 1.3, 8.245], [9.236, 1.64, 10.393], [8.402, 5.485, 7.761], [4.922, 2.481, 13.962], [0.429, 5.288, 8.333], [0.55, 9.09, 11.784], [3.124, 0.401, 7.019], [3.268, 7.054, 7.757], [9.233, 6.564, 11.594], [3.052, 4.398, 11.338], [5.014, 6.161, 9.883], [9.973, 4.476, 6.041], [4.388, 6.987, 11.118], [7.567, 0.765, 14.766], [5.882, 6.712, 7.585], [9.424, 4.091, 13.54], [5.292, 7.235, 12.401], [7.369, 10.163, 10.32], [1.796, 0.036, 7.889], [5.55, 1.588, 6.468], [4.544, 6.226, 8.343], [7.861, 7.1, 12.256], [3.195, 3.532, 8.435], [9.248, 6.556, 9.968], [1.302, 2.468, 12.683], [3.667, 0.574, 20.315], [10.267, 2.719, 13.138], [1.057, 1.199, 8.783], [6.973, 10.341, 8.794], [4.412, 6.795, 5.459], [4.245, 4.676, 7.961], [9.366, 8.758, 5.607], [4.045, 2.17, 8.544], [3.153, 6.013, 11.567], [7.913, 9.271, 6.187], [8.308, 4.665, 6.363], [7.144, 5.593, 5.56], [2.264, 9.379, 8.934], [4.718, 0.082, 15.785], [2.872, 6.86, 6.179], [5.365, 10.351, 8.436], [4.184, 8.412, 10.409], [7.734, 9.245, 7.836], [2.126, 9.1, 11.601], [6.051, 6.814, 5.974], [1.202, 1.624, 11.318], [7.751, 3.126, 6.337], [7.963, 0.942, 11.154], [8.448, 0.176, 12.528], [0.286, 9.968, 13.185], [8.243, 1.152, 17.222], [1.903, 3.441, 7.423], [9.447, 5.082, 12.245], [0.908, 4.65, 6.9], [10.4, 7.639, 12.005], [2.482, 2.999, 17.295], [0.64, 10.018, 6.918], [0.274, 8.526, 6.426], [4.538, 0.976, 7.586], [0.23, 1.015, 10.187], [1.712, 7.989, 5.789], [6.767, 1.976, 11.38], [3.751, 7.627, 20.466], [2.268, 5.803, 22.456], [10.071, 2.209, 20.142], [10.241, 2.308, 22.249], [0.485, 4.012, 20.533], [2.269, 9.304, 22.458], [4.774, 2.248, 20.104], [10.174, 5.874, 20.144], [8.732, 6.764, 17.184], [7.638, 7.398, 18.681], [0.248, 1.472, 18.37], [3.734, 9.302, 23.856], [6.399, 0.56, 22.754], [7.514, 2.311, 22.456], [4.986, 5.809, 22.272], [6.399, 7.557, 22.754], [8.259, 2.655, 19.573], [5.029, 0.556, 24.228], [6.27, 7.494, 20.599], [7.845, 4.06, 24.273], [10.117, 9.291, 20.097], [5.824, 4.082, 20.458], [8.894, 3.911, 17.209], [7.511, 9.309, 22.459], [10.02, 1.386, 15.351], [3.734, 2.302, 23.856], [8.991, 2.308, 23.837], [10.283, 7.558, 24.203], [7.843, 0.56, 24.272], [10.24, 5.807, 22.249], [3.733, 5.803, 23.854], [4.986, 9.308, 22.273], [3.269, 5.515, 19.237], [7.181, 4.047, 18.486], [2.586, 7.552, 24.272], [1.003, 6.733, 15.624], [2.586, 4.053, 24.272], [5.03, 7.554, 24.229], [1.154, 0.553, 22.737], [10.032, 4.761, 14.843], [2.23, 0.467, 18.875], [1.154, 4.053, 22.734], [5.037, 10.454, 12.804], [2.586, 0.552, 24.277], [9.996, 0.039, 17.154], [8.991, 5.807, 23.836], [5.297, 4.247, 14.884], [8.807, 9.491, 18.371], [10.285, 4.054, 24.205], [3.053, 8.33, 14.484], [10.282, 0.557, 24.204], [5.03, 4.056, 24.23], [1.008, 7.606, 20.564], [4.987, 2.31, 22.273], [5.985, 2.159, 18.572], [2.238, 1.337, 16.789], [4.831, 9.3, 20.108], [8.982, 7.657, 20.185], [2.269, 2.301, 22.458], [2.412, 7.306, 18.934], [1.154, 7.554, 22.734], [8.99, 9.307, 23.836], [7.422, 0.585, 19.043], [7.513, 5.808, 22.457], [2.177, 1.604, 13.735], [8.411, 5.355, 19.465], [7.844, 7.557, 24.271], [6.399, 4.058, 22.755], [10.239, 9.307, 22.249], [3.731, 5.52, 14.779], [3.314, 9.271, 18.686], [3.032, 2.56, 18.813], [9.406, 9.388, 15.343], [6.728, 8.263, 14.366], [4.872, 1.676, 11.863], [4.425, 3.581, 11.604], [2.758, 6.932, 15.404], [6.472, 3.671, 16.404], [3.73, 3.24, 16.226], [3.526, 1.493, 15.149], [3.692, 0.57, 10.628], [6.11, 0.632, 20.643], [0.643, 6.233, 18.414], [9.397, 0.173, 14.151], [1.945, 3.919, 12.422], [4.961, 5.96, 20.15], [8.138, 2.625, 15.83], [1.008, 0.512, 20.582], [8.911, 0.41, 20.439], [1.296, 4.004, 17.062], [6.333, 9.291, 18.732], [10.248, 5.425, 16.712], [0.825, 9.44, 18.337], [6.146, 5.899, 18.428], [8.008, 3.386, 14.002], [6.001, 10.055, 14.407], [3.322, 7.226, 17.052], [6.449, 5.636, 14.082]]}, "run_times": ["melt and quench of 2 cells with the learned potential PET-MAD, 64 runs (170 atoms): 3,435 to 5,877 s each on 4 vCPUs (AMD EPYC, Intel Xeon).", "r²SCAN relaxation, 128 runs (170 atoms): 149 to 1,060 s each on 16 vCPUs (AMD EPYC, Intel Xeon).", "HSE06 single point, 3 runs (170 atoms): 478 to 799 s each on 16 vCPUs (AMD EPYC, Intel Xeon)."]}